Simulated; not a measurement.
{"formula": "Cs2PdBr2F2", "space_group": "Pmm2", "property": "effective masses", "method": {"name": "r²SCAN+rVV10 without spin–orbit coupling or phonons, as the bare bands' conductivity masses, averaged over each edge's carriers at 300 K", "program": "The DFT code and BoltzTraP2 26.3.1"}, "notes": ["A carrier's mass is the harmonic mean over directions.", "The distance to the next band is the least at one k-point, among the states within 0.1 eV of the edge.", "Values are capped at 50 mₑ. A heavier mass is only rough, and the interpolation's noise can make it far too light.", "Coordinates of k are in the reciprocal axes of the conventional cell.", "The remaining notes are on the crystal's structure and ground state.", "In our tests on compounds of Rh, Ir, Pd, Pt or Au with oxygen or a halogen, the gap in r²SCAN+rVV10 was typically 30 to 50% narrower than HSE06's, which may itself be too wide."], "caution": "Some of these results are doubtful; see the notes after them.", "values": {"electron_mass_mₑ": 1.5, "electron_masses_by_direction_mₑ": {"along b": 0.7, "along c": 1.9, "along a": 14}, "electron_density_of_states_mass_mₑ": 2.3, "effective_density_of_conduction_states_at_300_K_per_cm3": 9e+19, "conduction_bottom_at": "zone-boundary point k = (0, 0.5, 0.5)", "distance_to_the_next_conduction_band_eV": 3.55, "hole_mass_mₑ": 5.2, "hole_masses_by_direction_mₑ": {"along a": 2.1, "along b": 12, "along c": "over 50"}, "hole_density_of_states_mass_mₑ": 7.3, "effective_density_of_valence_states_at_300_K_per_cm3": 4.9e+20, "valence_top_at": "zone-boundary point k = (0, 0, 0.5)", "distance_to_the_next_valence_band_eV": 0.0}, "structure": {"cell": {"a": 4.197, "b": 7.092, "c": 7.103}, "sites": [["Cs", "1a", 0, 0, 0], ["Cs", "1b", 0, 0.5, 0.3291], ["Pd", "1c", 0.5, 0, 0.4332], ["Br", "2h", 0.5, 0.2453, 0.6653], ["F", "2h", 0.5, 0.2, 0.2284]], "relaxed_in": "r²SCAN+rVV10", "starting_structure": "a calculated one from the Open Quantum Materials Database"}, "ground_state": {"method": "r²SCAN+rVV10", "program": "dft", "energy_above_hull_meV_per_atom": 22, "magnetic_order": "none"}, "notes_on_the_results": {"notes": ["Holes, whose edge lies at the zone-boundary point k = (0, 0, 0.5): 2.09 mₑ along a, 11.5 along b and 83 along c, with a harmonic mean of 5.19. Their density-of-states mass, with all bands and valleys, is 7.28 mₑ. At the edge's own wavevector, the next band lies 0.17 eV lower. Among the states within 0.1 eV of the edge, that vertical distance falls to zero.", "The gap of these bands, 1.68 eV, is well under HSE06's with spin–orbit coupling, 2.91, so their edges may be other states than the real ones, or have other shapes."], "on_the_method": {"known_error": "We have no test on bands as narrow as its holes', whose masses depend strongly on the functional, and whose real carriers often hop as small polarons."}}, "run_times": {"this_property": ["r²SCAN+rVV10 single point with band energies, 2 runs (7 atoms, 54 k-points): 9 s (bands at 1 k-point) and 19 s (bands at 52 k-points) on 4 vCPUs (Intel Xeon).", "r²SCAN+rVV10 single point with band energies, 4 runs (7 atoms, 54 k-points): from 8 s (bands at 250 k-points) to 34 s (bands at 320 k-points) on 16 vCPUs, summing to 75 s.", "BoltzTraP2, band interpolation and Boltzmann transport (7 atoms, 5 bands, 534 irreducible k-points): 8 s on 4 vCPUs (Intel Xeon).", "Together these used 22 vCPU-minutes."]}}